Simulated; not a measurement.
{"material": "Aem2 Ta₃S₂(010) on Fd-3m ZrW₂(110)", "family": "joints between two conductors", "design": {"substrate": "ZrW2", "film": "Ta3S2", "fit": 1}, "method": "One abrupt interface between two stoichiometric slabs in vacuum, at 0 K, with the film strained to the substrate. Indices are on the axes of each space group's standard setting. Each crystal was relaxed beforehand in r²SCAN+rVV10 in VASP. The learned potential PET-MAD ranked its faces and endings, and with D3 chose the arrangement, and but for magnetic metals and some other magnets set the film's thinning and inner displacements and each slab's far face, which DFT holds as they are. r²SCAN+rVV10 in our DFT code (PAW, 480 eV, dipole correction) relaxed up to 6 Å on each side of the interface, and the same atoms of each slab alone, for up to three pairs of endings. The values are those of the pair with the highest work of separation less the cost of its two cuts, which is the potential's less what the bare slabs gain in DFT.", "check_against_measurements": {"summary": "The works were compared with published values for 30 pairs. The 6 pairs of solid elements, whose values rest on estimated surface energies, were 0.27 J/m² off (root mean square), but the 24 of a metal on a carbide, nitride or boride, mostly measured as liquid drops and then raised by 28% (the median by which the solid metals' calculated surface energies exceed their liquids' measured surface tensions), were 1.3 J/m² too high on average, and their differences hardly beat predicting none (1.15 against 1.26 J/m²). The work functions of 41 faces, nearly all of elements, were 0.31 eV off, and 0.11 eV too low on average. Works between other compounds, and the distance, are unchecked. About a fifth of the library was added after this comparison: most of its magnets, ordered alloys and semimetals, every crystal of over 24 atoms, and those with Pr, Nd or a noble gas.", "properties": {"work of separation": {"bar": "missed, with an error in a change of 1.18 J/m², against a bar of 0.45 and 1.44 for predicting no change", "least_change_taken_as_resolved": "1.45 J/m²"}, "contact potential": {"bar": "missed, with an error in a change of 0.41 eV, against a bar of 0.30 and 0.82 for predicting no change", "least_change_taken_as_resolved": "0.45 eV"}}}, "warnings": ["Nothing tests how far the two crystals would react in time, or whether this interface could be grown. Other faces, endings or oxygen contents can give very different values."], "substrate": {"formula": "ZrW2", "space_group": "Fd-3m", "lattice_lengths_A": [7.607, 7.607, 7.607], "face": "(110)", "cells_in_the_ending": 1, "outer_planes_before_relaxing": "Zr₂W₂, W₂ at 1.3 Å, Zr₂W₂ at 2.7 Å", "on_the_relaxed_bare_face": "each element's outermost atom lies at a depth of 0.0 Å for W and 0.0 Å for Zr", "bare_work_function_eV": 4.07}, "film": {"formula": "Ta3S2", "space_group": "Aem2", "lattice_lengths_A": [7.476, 17.226, 5.619], "face": "(010)", "cells_in_the_ending": 1, "outer_planes_before_relaxing": "S₂, Ta₂S₂ at 1.2 Å, Ta₂ at 2.2 Å", "on_the_relaxed_bare_face": "each element's outermost atom lies at a depth of 0.0 Å for S and 1.3 Å for Ta", "note": "The lattice lengths are the unstrained crystal's, and the bare levels the strained film's.", "bare_work_function_eV": 4.92}, "fit": "1 cell of Ta₃S₂(010) on 1 of ZrW₂(110), with [001] along [1-10], in 40.9 Å² and 70 atoms; the film is strained by +1.8% and −4.3% in the plane and +1.5% along its normal", "values": {"work_of_separation_J_per_m2": 2.5, "shortest_distance_across_A": 2.42, "contact_potential_eV": 0.85}, "standard_errors": {}, "definitions": {"work_of_separation_J_per_m2": "The energy to part the interface into two relaxed slabs, with the film still strained.", "shortest_distance_across_A": "The shortest distance between an atom of the substrate and one of the film.", "contact_potential_eV": "The film's work function less the substrate's, on the bare faces that join."}, "search": ["the learned potential PET-MAD, with D3's dispersion, relaxed 30 placings of 3 pairs of endings, and has a work of separation of 3.19 J/m² for this one", "ZrW₂ ends, before relaxing and in one cell of its face, in Zr₂W₂, W₂ at 1.3 Å, Zr₂W₂ at 2.7 Å", "Ta₃S₂ ends, before relaxing and in one cell of its face, in S₂, Ta₂S₂ at 1.2 Å, Ta₂ at 2.2 Å"], "other_endings": ["in the same DFT with ZrW₂ ending in W₂, Zr₂W₂ at 1.3 Å, W₂ at 2.7 Å, which ranks 0.09 J/m² behind: contact potential +1.19 eV and work of separation 2.43 J/m², with a bare work function of 3.73 eV for ZrW₂ and S–W nearest across (its joined cell's furthest atom, of S, moved 0.43 Å)", "in the same DFT with ZrW₂ ending in W, Zr₂W₂ at 1.3 Å, W₂ at 2.7 Å (the cut goes through a plane of W₂, and leaves it partly filled, with W), which ranks 0.10 J/m² behind: contact potential +0.77 eV and work of separation 2.42 J/m², with a bare work function of 4.15 eV for ZrW₂ and S–W nearest across (its joined cell's furthest atom, of S, moved 0.30 Å)"], "bonding": "shortest distance across 2.42 Å (S–W, the film's atom first); contacts within 1.17 times their covalent radii and 0.7 Å of both atoms' shortest: S–W 14.7 per nm² at 2.42–2.56 Å, S–Zr 9.8 per nm² at 2.69–2.84 Å, Ta–W 9.8 per nm² at 2.88–3.07 Å, Ta–Zr 4.9 per nm² at 3.31 Å", "structure": {"cell_A": [[5.379, 0.0, 0.0], [0.0, 7.607, 0.0], [0.0, 0.0, 43.2]], "symbols": "W W Zr Zr W W W W Zr Zr W W W W Zr Zr W W W W Zr Zr W W W W Zr Zr W W S S Ta Ta S S Ta Ta Ta Ta Ta Ta Ta Ta S S Ta Ta S S S S Ta Ta S S Ta Ta Ta Ta Ta Ta Ta Ta S S Ta Ta S S", "substrate_atoms": 30, "positions_from_the_learned_potential_A": [[2.7, 2.96, 6.99], [0.01, 6.56, 6.99], [2.7, 5.71, 8.17], [0.0, 3.79, 8.17], [1.35, 0.95, 8.05], [4.04, 0.95, 8.05], [0.0, 6.64, 9.46], [2.69, 2.86, 9.46], [5.38, 1.9, 10.77], [2.69, 7.6, 10.77], [4.04, 4.75, 10.81], [1.35, 4.75, 10.81], [2.69, 2.85, 12.15], [0.0, 6.66, 12.15], [2.69, 5.71, 13.5], [0.0, 3.8, 13.5], [1.34, 0.95, 13.5], [4.03, 0.95, 13.5], [0.0, 6.66, 14.84], [2.69, 2.85, 14.83], [5.37, 1.89, 16.19], [2.68, 0.01, 16.19], [4.04, 4.76, 16.18], [1.35, 4.75, 16.18], [2.69, 2.92, 17.55], [5.38, 6.6, 17.55], [2.73, 5.76, 18.8], [0.04, 3.76, 18.8], [1.34, 0.85, 18.79], [4.03, 1.07, 18.8], [5.08, 2.15, 36.21], [2.38, 7.37, 36.21], [3.04, 1.72, 34.9], [0.35, 0.2, 34.9], [2.45, 4.06, 34.91], [5.14, 5.47, 34.91], [0.34, 3.13, 33.96], [3.03, 6.4, 33.96], [4.34, 0.98, 32.5], [1.65, 0.94, 32.5], [2.97, 3.59, 32.53], [0.28, 5.94, 32.53], [3.05, 6.42, 31.08], [0.36, 3.12, 31.09], [5.12, 5.45, 30.19], [2.43, 4.08, 30.19], [0.34, 0.2, 30.06], [3.03, 1.73, 30.06], [2.42, 7.25, 28.88], [5.11, 2.28, 28.88], [2.42, 2.28, 27.43], [5.11, 7.25, 27.43], [0.34, 1.73, 26.25], [3.03, 0.19, 26.25], [5.12, 4.08, 26.12], [2.43, 5.45, 26.12], [3.05, 3.11, 25.23], [0.36, 6.42, 25.23], [1.66, 0.99, 23.82], [4.35, 0.93, 23.81], [0.28, 3.59, 23.77], [2.97, 5.94, 23.77], [0.34, 6.38, 22.38], [3.03, 3.15, 22.39], [2.42, 5.5, 21.39], [5.12, 4.03, 21.39], [3.07, 0.27, 21.34], [0.38, 1.65, 21.34], [5.14, 6.94, 20.03], [2.46, 2.57, 20.04]], "relaxed_positions_A": [[2.7, 2.96, 6.99], [0.01, 6.56, 6.99], [2.7, 5.71, 8.17], [0.0, 3.79, 8.17], [1.35, 0.95, 8.05], [4.04, 0.95, 8.05], [0.0, 6.64, 9.46], [2.69, 2.86, 9.46], [5.38, 1.9, 10.77], [2.69, 7.6, 10.77], [4.04, 4.75, 10.81], [1.35, 4.75, 10.81], [2.69, 2.85, 12.15], [0.0, 6.66, 12.15], [2.69, 5.71, 13.5], [0.0, 3.8, 13.5], [1.34, 0.95, 13.5], [4.03, 0.95, 13.5], [0.01, 6.66, 14.84], [2.7, 2.85, 14.84], [5.39, 1.87, 16.2], [2.7, 0.03, 16.2], [4.07, 4.76, 16.19], [1.38, 4.75, 16.19], [2.72, 2.91, 17.54], [5.41, 6.6, 17.54], [2.82, 5.78, 18.8], [0.13, 3.73, 18.8], [1.36, 0.81, 18.81], [4.05, 1.1, 18.81], [4.95, 2.14, 36.27], [2.25, 7.37, 36.27], [2.91, 1.71, 34.96], [0.22, 0.19, 34.96], [2.32, 4.05, 34.97], [5.01, 5.46, 34.97], [0.21, 3.13, 34.03], [2.9, 6.39, 34.03], [4.21, 0.97, 32.56], [1.52, 0.93, 32.56], [2.84, 3.58, 32.59], [0.15, 5.93, 32.59], [2.92, 6.41, 31.14], [0.23, 3.11, 31.15], [4.99, 5.44, 30.25], [2.3, 4.07, 30.25], [0.21, 0.19, 30.13], [2.9, 1.72, 30.13], [2.29, 7.25, 28.95], [4.98, 2.27, 28.95], [2.29, 2.27, 27.5], [4.98, 7.25, 27.49], [0.21, 1.72, 26.31], [2.9, 0.19, 26.31], [4.99, 4.08, 26.18], [2.3, 5.44, 26.19], [2.92, 3.11, 25.29], [0.23, 6.41, 25.29], [1.55, 0.98, 23.86], [4.24, 0.93, 23.86], [0.13, 3.59, 23.83], [2.82, 5.93, 23.83], [0.23, 6.37, 22.43], [2.92, 3.14, 22.43], [2.29, 5.5, 21.42], [4.98, 4.02, 21.42], [2.99, 0.27, 21.36], [0.3, 1.64, 21.36], [5.1, 6.92, 20.06], [2.41, 2.59, 20.06]], "largest_force_eV_per_A": 0.047}, "run_times": ["structure search with the learned potential PET-MAD and D3 (70 atoms): 146 s on 16 vCPUs (Intel Xeon).", "r²SCAN+rVV10 relaxation of a slab in our DFT code, 7 runs (30 to 70 atoms): 65 to 129 s each on 16 vCPUs (AMD EPYC, Intel Xeon).", "r²SCAN+rVV10 single point of a slab in our DFT code, 7 runs (30 to 70 atoms): 27 to 166 s each on 16 vCPUs (AMD EPYC, Intel Xeon)."]}